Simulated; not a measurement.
{"formula": "UCuGe", "space_group": "P-6m2", "property": "Bader charges", "method": {"name": "r²SCAN, with Bader's analysis of the density", "program": "our DFT code", "known_error": "In our tests on over 100 crystals, our DFT code's and VASP's mean charges of an element differed by 0.01 e in the median, and by about 0.3 e at most, in perchlorates, where our DFT code's match a calculation with all the electrons."}, "notes": ["A Bader charge is not an oxidation state: in a salt it's usually smaller, and in an alloy it also counts how the atoms share the space.", "Our own script averages the atoms' charges, and gives any maximum of the density on a bond between two like atoms of a non-metal or metalloid to those atoms.", "Electrons between the atoms, as in an electride, count as an atom's unless the density has a maximum there.", "The values leave out spin–orbit coupling.", "The remaining notes are on the crystal's structure and ground state.", "A partly filled 5f shell has several states in r²SCAN, and a calculation can end in one that is up to 0.1 eV per atom above the lowest, with another gap and another ranking of the magnetic orders. In our tests, r²SCAN's volumes for metals with moments on uranium ran from 4% too small to 7% too large.", "DFT can miss strong correlation in the 5f bands of uranium, so the real states at the Fermi level may be quite different.", "r²SCAN can give a metal moments that are too large, or that the real one lacks, and can choose the wrong order."], "caution": "The crystal's structure or ground state is in some doubt; see the notes after the results.", "values": {"mean_charges_e": {"U": 1.51, "Cu": -0.52, "Ge": -0.99}, "mean_basin_volumes_Å3": {"U": 22.2, "Cu": 16.2, "Ge": 21.2}}, "structure": {"cell": {"a": 4.167, "c": 3.965}, "sites": [["U", "1a", 0, 0, 0], ["Cu", "1d", "1/3", "2/3", 0.5], ["Ge", "1f", "2/3", "1/3", 0.5]], "relaxed_in": "r²SCAN", "starting_structure": "a calculated one from the Materials Project"}, "ground_state": {"method": "r²SCAN", "program": "our DFT code", "energy_above_hull_meV_per_atom": 0, "magnetic_order": "ferromagnetic", "kind_of_order_is_decided_in_this_method": false}, "notes_on_the_results": {"notes": ["The remaining notes are on the crystal's structure and ground state.", "The ground state's moments on uranium are the spins alone, without the orbital moments that spin–orbit coupling brings. The real moments on uranium, and their order, may be quite different, and in many such metals they vanish.", "The magnetic order is undecided, since the lowest states are too close to rank with confidence.", "A distortion to a lower symmetry strains the crystal by up to 0.7% and shifts atoms by up to 0.03 Å, which is averaged out in the structure that is given."]}, "run_times": {"this_property": ["Our DFT code, r²SCAN single point with Bader charges (12 atoms, 1,088 k-points, spin-polarised): 8.4 min on 16 vCPUs (AMD EPYC)."]}}